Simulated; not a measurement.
{"formula": "RbTl2NpF8", "space_group": "I-4m2", "property": "Bader charges", "method": {"name": "r²SCAN+U (U = 1 eV on Np), with Bader's analysis of the density", "program": "our DFT code", "known_error": "In our tests on over 100 crystals, our DFT code's and VASP's mean charges of an element differed by 0.01 e in the median, and by about 0.3 e at most, in perchlorates, where our DFT code's match a calculation with all the electrons."}, "notes": ["A Bader charge is not an oxidation state: in a salt it's usually smaller, and in an alloy it also counts how the atoms share the space.", "Our own script averages the atoms' charges, and gives any maximum of the density on a bond between two like atoms of a non-metal or metalloid to those atoms.", "The values leave out spin–orbit coupling.", "The remaining notes are on the crystal's structure and ground state.", "The ground state's moments on neptunium are the spins alone, without the orbital moments that spin–orbit coupling brings. The real moments on neptunium, and their order, may be quite different, or they may vanish.", "With spin–orbit coupling a gap in r²SCAN+U is usually too narrow, so it needn't be nearer the real one than the gap without.", "r²SCAN+U can choose the wrong magnetic order, or give one to a crystal that really has none."], "caution": "The crystal's structure or ground state is in some doubt; see the notes after the results.", "values": {"mean_charges_e": {"Rb": 0.92, "Tl": 0.92, "Np": 3.06, "F": -0.73}, "mean_basin_volumes_Å3": {"Rb": 25.1, "Tl": 29.5, "Np": 14.3, "F": 15.1}}, "structure": {"cell": {"a": 6.117, "c": 12.177}, "sites": [["Rb", "2a", 0, 0, 0], ["Tl", "2b", 0, 0, 0.5], ["Tl", "2c", 0, 0.5, 0.25], ["Np", "2d", 0, 0.5, 0.75], ["F", "16j", 0.2065, 0.2928, 0.6455]], "relaxed_in": "r²SCAN+U (U = 1 eV on Np)", "starting_structure": "a calculated one from the Alexandria database"}, "ground_state": {"method": "r²SCAN+U", "program": "our DFT code", "energy_above_hull_meV_per_atom": 69, "magnetic_order": "ferromagnetic", "kind_of_order_is_decided_in_this_method": false}, "notes_on_the_results": {"notes": ["The basins leave out 4% of the cell, where the density is under 0.001 electrons per bohr³.", "The remaining notes are on the crystal's structure and ground state.", "The magnetic order is undecided, since the lowest states are too close to rank with confidence.", "The gap depends on the order: in r²SCAN+U and on the same k-points, another state, with opposed spins and no net moment, has a gap that is 0.17 eV wider.", "An order of the f orbitals strains the crystal by up to 0.2%, which is averaged out in the structure that is given."]}, "run_times": {"this_property": ["Our DFT code, r²SCAN+U single point with Bader charges (12 atoms, 6×6×6 k-mesh, spin-polarised): 39 s on 16 vCPUs (Intel Xeon)."]}}